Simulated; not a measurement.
{"formula": "Co9FeO20", "space_group": "P-1", "property": "band gap", "method": {"name": "HSE06, without phonons or spin–orbit coupling", "program": "dft", "known_error": "In our tests on 44 magnetic insulators of 3d metals, HSE06 missed the measured gap, mostly an edge of absorption, by 0.7 eV on average, and was usually too wide."}, "notes": ["The remaining notes are on the crystal's structure and ground state.", "r²SCAN+U+rVV10 can choose the wrong magnetic order, or give one to a crystal that really has none."], "structure": {"cell": {"a": 4.893, "b": 7.398, "c": 8.904, "alpha": 78.99, "beta": 84.6, "gamma": 71.42}, "sites": [["Co", "1a", 0, 0, 0], ["Co", "2i", 0.1018, 0.299, 0.4977], ["Co", "2i", 0.2, 0.6, 1], ["Co", "2i", 0.2972, 0.9016, 0.5013], ["Co", "2i", 0.4, 0.2, 0], ["Fe", "1h", 0.5, 0.5, 0.5], ["O", "2i", 0.0307, 0.0773, 0.6057], ["O", "2i", 0.0739, 0.2234, 0.894], ["O", "2i", 0.1264, 0.3767, 0.1058], ["O", "2i", 0.1662, 0.5222, 0.392], ["O", "2i", 0.2117, 0.6857, 0.6103], ["O", "2i", 0.2739, 0.8233, 0.8942], ["O", "2i", 0.3262, 0.9766, 0.106], ["O", "2i", 0.3777, 0.1198, 0.3931], ["O", "2i", 0.4266, 0.2764, 0.6059], ["O", "2i", 0.4738, 0.4234, 0.8939]], "relaxed_in": "r²SCAN+U+rVV10 (U = 2.3 eV on Co and 2.5 eV on Fe)", "starting_structure": "a calculated one from the Materials Project"}, "values": {"band_gap_eV": 1.65, "gap_type": null, "least_direct_gap_eV": null, "sizes_of_the_largest_moments_within_atomic_spheres_μB": {"Fe": 3.35, "Co": 1.04, "O": 0.12}}, "ground_state": {"method": "r²SCAN+U+rVV10", "program": "dft", "energy_above_hull_meV_per_atom": 220, "band_gap_eV": 0.65, "magnetic_order": "antiferromagnetic"}, "notes_on_the_results": {"notes": ["Whether the gap is direct is left open, since the calculated cell, of 60 atoms, is nearly 20 copies of a smaller one, whose bands it folds together."]}, "run_times": {"this_property": ["HSE06 single point with band energies (60 atoms, 12 k-points, bands at 6 k-points, spin-polarised): 2.0 min on 32 vCPUs (AMD EPYC)."]}}